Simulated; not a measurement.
{"formula": "TiCr6P4", "space_group": "P-6m2", "property": "plasma frequency and Fermi velocity", "method": {"name": "r²SCAN", "program": "The DFT code and BoltzTraP2 26.3.1", "known_error": "In our tests on 28 metals, its plasma frequencies missed the measured ones by 13% in the median and were mostly too high, most of all in the magnets Fe and FeSn, at 1.7 and 2.6 times the measured."}, "notes": ["BoltzTraP2 interpolated the bands from 554 irreducible k-points. The sums over the Fermi surface are at 300 K, without spin–orbit coupling, averaged over magnetic domains. The plasma frequency is Drude's, unscreened. All electrons are taken to have one mean free path λ, which isn't calculated. Correlations that make electrons heavier are left out.", "These are the figures of the magnetic order that is given, and can change much with that order.", "The remaining notes are on the crystal's structure and ground state.", "r²SCAN puts the magnetic metals Cr, Fe and Co too low in energy beside many of their compounds, so one that has been made can seem unstable, most of all where that element is among its competing phases.", "r²SCAN can give a metal moments that are too large, or that the real one lacks, and can choose the wrong order."], "caution": "The crystal's structure or ground state is in some doubt; see the notes after the results.", "values": {"plasma_frequency_eV": 0.82, "rms_fermi_velocity_1e5_m_per_s": 0.97, "resistivity_times_mean_free_path_1e-16_ohm_m2": 77.0, "lowest_plasma_frequency_eV": 0.71, "highest_plasma_frequency_eV": 0.87, "resistivity_times_mean_free_path_along_best_axis_1e-16_ohm_m2": 71.7, "resistivity_times_mean_free_path_along_worst_axis_1e-16_ohm_m2": 90.3}, "structure": {"cell": {"a": 7.079, "c": 3.208}, "sites": [["Ti", "1a", 0, 0, 0], ["Cr", "3j", 0.5389, 0.4611, 0], ["Cr", "3k", 0.1984, 0.8016, 0.5], ["P", "1c", "1/3", "2/3", 0], ["P", "3k", 0.8278, 0.1722, 0.5]], "relaxed_in": "r²SCAN", "starting_structure": "a calculated one, made by putting other elements into a structure from the Materials Project or the Crystallography Open Database and relaxing it with the learned potential PET-OMat"}, "ground_state": {"method": "r²SCAN", "program": "dft", "energy_above_hull_meV_per_atom": 51, "magnetic_order": "antiferromagnetic"}, "notes_on_the_results": {"notes": ["The plasma frequency is 0.87 eV in the ab plane and 0.71 along c, with a root mean square of 0.82. On their own k-mesh, these sums have 0.35 states per eV and atom at the Fermi level.", "The resistivity times λ is 71.7 × 10⁻¹⁶ Ω m² in the ab plane and 90.3 along c, with a harmonic mean of 77.0.", "The remaining notes are on the crystal's structure and ground state.", "In its magnetic order, a distortion strains the crystal by up to 0.4% and shifts atoms by up to 0.10 Å, which is averaged out in the structure that is given."]}, "run_times": {"this_property": ["r²SCAN single point with band energies, 6 runs (22 atoms, 320 k-points, spin-polarised): from 1.7 min (bands at 78 k-points) to 5.1 min (bands at 320 k-points) on 16 vCPUs, summing to 21 min.", "BoltzTraP2, band interpolation and Boltzmann transport, 3 runs (22 atoms, 18 bands): from 5 s (78 irreducible k-points) to 8 s (554 irreducible k-points) on 4 vCPUs (AMD EPYC), summing to 18 s.", "Together these used 5.7 vCPU-hours."]}}